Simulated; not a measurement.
{"formula": "LaTa3O9", "space_group": "C2/m", "property": "point defect", "of": {"defect": "Zr on La's site"}, "method": {"name": "r²SCAN supercell at one k-point, searched from several starting structures in PBEsol, relaxed in VASP, given its energies by single points in our DFT code, corrected for its size, and set against HSE06's band edges", "program": "VASP 6.6.1 for the supercells' structures, with our DFT code for their energies, our DFT code for the band edges and the permittivity, and pydefect 0.10.1 for the correction", "known_error": "Twenty donors' levels were 0.15 eV from measured ones on average, but the seven deeper than 0.1 eV were 0.4 off and the worst 1.4; formation energies were 0.5 eV off for Schottky and Frenkel pairs, nearly all in halides, and a like calculation of neutral oxygen vacancies was 0.8 eV off. All those tests but the oxygen vacancies' had VASP's energies for the supercells, and not our DFT code's. The cells weren't relaxed again in our DFT code, which would usually change the energies only slightly."}, "notes": ["Charges from +1 to −1 were calculated, in a supercell of 78 atoms whose images lie 9.7 Å apart. There, at one mean-value k-point, away from Γ, VASP relaxed twelve defect structures with PBEsol, and then, with r²SCAN, the best at each charge that the defect held. A relaxation stops, often at its first step in the second functional, once it is predicted to gain under 4 meV more in the first or 8 meV in the second, and that gain is counted. One that runs out of steps may have up to 50 meV left. The size correction (after Kumagai and Oba) uses a static permittivity of 58 to 131 by axis.", "Only the nearest neighbours are listed, so longer bonds may be left out. In such a compound of Ta, HSE06's gap may be too wide as well as too narrow, and the levels' depths err with it. The edges' error also passes into the formation energies of charged states, and of those with a shallow or localised carrier.", "The remaining notes are on the crystal's structure and ground state.", "The gap in r²SCAN is typically 20 to 30% too narrow, by our tests."], "caution": "Some of these results are doubtful; see the notes after them.", "structure": {"cell": {"a": 16.651, "b": 5.541, "c": 9.689, "beta": 125.02}, "sites": [["La", "4i", 0.1681, 0, 0.0008], ["Ta", "4i", 0.0846, 0, 0.2518], ["Ta", "4i", 0.2473, 0, 0.734], ["Ta", "4i", 0.424, 0, 0.26], ["O", "2a", 0, 0, 0], ["O", "2d", 0, 0.5, 0.5], ["O", "4i", 0.1656, 0, 0.4963], ["O", "4i", 0.3248, 0, 0.0004], ["O", "8j", 0.0091, 0.2406, 0.7673], ["O", "8j", 0.165, 0.2412, 0.233], ["O", "8j", 0.1734, 0.2495, 0.7703]], "relaxed_in": "r²SCAN", "starting_structure": "a calculated one from the Materials Project"}, "values": {"host_band_gap_eV": 3.79, "stable_charges": [1, 0], "further_charges_may_be_stable": true, "transition_levels": [{"charges": "+1/0", "above_valence_band_eV": 3.79, "below_conduction_band_eV": 0.0, "kind": "shallow donor"}], "formation_energy_with_fermi_level_at_valence_band_top_eV": {"+1": -1.79, "0": 2.0}, "formation_energy_with_fermi_level_in_mid_gap_eV": 0.1, "growth_for_these_energies": {"favours_the_defect": "most", "chemical_potentials_from_elements_at_0_K_eV": {"Zr": -2.58, "La": -3.63}, "in_equilibrium_with": ["the phases into which the crystal would decompose, in its place", "elemental Ta", "solid LaTa₇O₁₉ from the Materials Project", "solid LaTaO₄ from the Materials Project", "solid LaZrTa₃O₁₁ from the Materials Project"]}}, "ground_state": {"method": "r²SCAN", "program": "our DFT code", "energy_above_hull_meV_per_atom": 16, "magnetic_order": "none"}, "notes_on_the_results": {"notes": ["Aligned by the mean electrostatic potential, HSE06's valence-band top lies 0.70 eV below r²SCAN's, and its conduction-band bottom 0.26 eV above r²SCAN's, whose gap is 2.83 eV with the supercell's settings. These values leave out spin–orbit coupling, which narrows the ground state's gap by 0.05 eV. Unless it is said below, a deep level stays put while those edges move, so its depth changes by that edge's shift.", "The formation energies and levels are from single points in our DFT code with r²SCAN, at the same k-point, on the structures that VASP relaxed: the perfect cell's and the defect's at charges of +1 and −1. The elements' energies are our DFT code's too, as the chemical potentials are. The structures, the spins, the orbitals that decide which states count and the band masses are VASP's. So are r²SCAN's own gap and band edges above.", "The level (+1/0) is shallow: no deeper state of its electron was found by a search that began in PBEsol, and a hydrogen-like model with a calculated band mass of 0.51 free-electron masses binds it by under 0.01 eV.", "At a charge of +1, it has 8 O at 2.12 to 2.40 Å, where La had 12 O at 2.61 to 2.79 Å (of which 4 O are now 3.32 to 3.52 Å away), and lies 0.6 Å off the site.", "These energies put the crystal 8 meV per atom above its competing phases of other formulas, which is within the functional's error, so it is taken as level with them, which narrows the chemical potentials' range or fixes them.", "Where Zr has a partly filled d or f shell, its levels are less sure, since r²SCAN misplaces such a shell. At a charge of −1 the extra electrons spread widely from each of the search's usual starting structures that settled in PBEsol, whose conduction band lies too low. So four distorted starting structures were relaxed again at a k-point where that band lies 0.39 eV higher. The lowest structure that kept those electrons localised was relaxed in r²SCAN at the usual k-point, but gave no such state there. A DX centre isn't ruled out.", "With the Fermi level at the valence-band top, the formation energy is 6.79 eV at a charge of −1. By these runs that charge is never stable, and in a larger cell the defect may not keep it.", "O₂ is taken as no richer than at 1000 K and 1 bar, and all else is at 0 K. With the Fermi level less than 1.79 eV above the valence-band top its energy is below zero, so it would form until it had pushed the Fermi level back.", "The remaining notes are on the crystal's structure and ground state.", "The crystal lies 16 meV per atom above another structure of this formula, one built by analogy with a form of PrTa₃O₉, in space group P2_1/m.", "Another structure of this formula, a measured one (COD 1540895) in space group Pnma, lies 12 meV per atom below the crystal."]}, "run_times": {"this_property": ["Our DFT code, r²SCAN single point (26 atoms, 36 k-points): 16 s on 4 vCPUs (AMD EPYC).", "Our DFT code, HSE06 single point with band energies (26 atoms, 36 k-points, bands at 4 k-points): 4.8 min on 16 vCPUs (AMD EPYC).", "Our DFT code, r²SCAN single point with band energies (26 atoms, 72 k-points, bands at 4 k-points): 10 s on 16 vCPUs (AMD EPYC).", "Our DFT code, r²SCAN DFPT Γ-point phonons, permittivity and Born charges with their ground state (26 atoms, 36 k-points, further k-points of its own for the field's response): 1.9 min on 16 vCPUs (AMD EPYC).", "Our DFT code, r²SCAN DFPT Γ-point phonons with their ground state (26 atoms, 108 k-points): 2.4 min on 16 vCPUs (AMD EPYC).", "pydefect, finite-size charge corrections, 21 runs: 2 to 4 s each on 4 vCPUs (AMD EPYC), summing to 56 s.", "Our DFT code, r²SCAN single point, 3 runs (78 atoms, 1 k-point): from 21 s to 48 s (charged cell) on 4 vCPUs (Intel Xeon), summing to 96 s.", "Its runs, timed or not, include those on the perfect crystal, and any on an element, but not those behind its hull of competing phases."]}}